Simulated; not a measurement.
{"series": "Hyperfine couplings: pairs of H in oxygen vacancies in amorphous In–Ga oxide (In:Ga = 1:5)", "what_changes": "the site", "about": "These values are gathered from the members' own records, and the series may have further members that aren't given here. A pair of members is compared in the methods that have both. The methods disagree on it if two put it in opposite orders, each by more than any stated margin, and it's otherwise too close to tell if one is within that margin. Signs are counted likewise. A percentage is null where the mean size is within the margin. Agreement between methods doesn't show that they're right.", "quantities": [{"quantity": "¹H's isotropic coupling at an H that isn't a hydroxyl's at charge +1 (with a neutral H atom or a hole on O), in MHz", "methods_and_checks": ["Plane-wave PAW DFT in VASP 6.6.1, with the potentials In_d, Ga_d_GW, Zn, O and H, at 450 eV, in a periodic amorphous cell of about 72 metal atoms, made self-consistent at the one k-point (¼, ¼, ¼). Each run begins with a rough one in PBEsol, which in a charged cell gives a BRMIX warning, as it starts from neutral atoms. Every run is a single point at a structure that r²SCAN relaxed in our DFT code, in a cell that a learned potential had quenched. A defect's structure is a minimum from a search about one site. It needn't be the lowest there, nor its charge the stable one. The cell has one defect for about 100 O, and a uniform background cancels any charge. Its O are matched to the perfect film's by the least movement, which also names any vacant site, and a distance from the defect is from the nearest of that site and its H. r²SCAN and LAK are meta-GGAs, and HSE06 is a screened hybrid. A hyperfine coupling, as ESR or ENDOR sees it, is between the cell's one unpaired electron and a nucleus, with the atoms at rest, scalar relativity and no spin–orbit coupling. It has an isotropic (Fermi contact) part and a dipolar one, and its principal values include both. The core's polarisation is included for O, and left out for the metals. The nuclear g-factors are 5.586 for ¹H, −0.758 for ¹⁷O, 1.231 for ¹¹⁵In, 1.344 for ⁶⁹Ga and 0.350 for ⁶⁷Zn, from PySCF's table. An atom's spin is that within its own sphere, so the atoms' spins add up to less than one, and H's small sphere holds only about 37% of a neutral H atom's. The spread is the share of the atoms over which the spin lies, by the participation ratio of their spins' sizes. The pattern's standard deviation is that in field of all the ESR lines together, resolved splittings included, from the couplings of all the cell's In, Ga and H, taken as those isotopes, over all directions, at a g of 2 and in a much greater field. It isn't one line's width, and where one nucleus gives most of it, ESR may see separate lines. In, Ga and Zn count as bonded to O within 2.65, 2.35 and 2.5 Å, and to H within 2.45, 2.2 and 2.25, and H to O within 1.3. Such a form is almost never the stable one, and many sites have none. Of about 2,100, 99% lay over the mean of the two neighbouring charges in HSE06, and a neutral H atom by 1.7 to 3.2 eV. In eight small radicals in r²SCAN, each element's largest principal values were on average within 3% of those of PySCF with all electrons. In another, whose spin lies in a p orbital of O, r²SCAN's isotropic part there was 50% too large, and HSE06's 4%. At a Zn with spin in its d shell, the core's term that is left out can exceed the isotropic coupling. In six defects' cells in r²SCAN, four k-points moved the largest isotropic coupling by at most 3%, though in three the gap closed, so a larger cell, which wasn't tried, might not hold the electron so. LAK's and HSE06's values are at r²SCAN's structure, and would differ at their own. No second code has repeated a film. Against the largest principal values at ten nuclei, of interstitial Zn in ZnSe, H in CaF₂, muonium in MgO and the radicals ZnH, GaO and InO, HSE06's median miss was 5%, with eight within 30%, which passes our bars of 15% and three quarters. r²SCAN's was 5%, and LAK's 6%. But the only Ga and In among them, in GaO and InO, were 46 and 68% too small in HSE06, 30 and 44% in r²SCAN, and 10 and 12% in LAK. We found no measured coupling of a vacancy, or in a film."], "members": [{"member": "cell 1, site 81, H 179 (Ga)", "note": "Its form relaxes to another structure in HSE06, and ionises.", "r²SCAN": 1201.0, "LAK": 1201.0, "HSE06": 1209.0}, {"member": "cell 1, site 81, H 180 (InGa)", "note": "Its form relaxes to another structure in HSE06, and ionises.", "r²SCAN": 75.0, "LAK": 74.0, "HSE06": 69.0}], "agreement": {"margin": 10.0, "all methods": {"on_each_member's_sign": {"agree": 2, "disagree": 0}, "on_each_pair's_order": {"agree": 1, "disagree": 0}}, "LAK against r²SCAN": {"on_each_member's_sign": {"agree": 2, "disagree": 0}, "on_each_pair's_order": {"agree": 1, "disagree": 0}, "mean_difference": -0.5, "mean_absolute_difference_as_percent_of_the_mean_size": 0.1, "mean_absolute_difference_in_changes_between_members_as_percent_of_their_mean_size": 0.1}, "HSE06 against r²SCAN": {"on_each_member's_sign": {"agree": 2, "disagree": 0}, "on_each_pair's_order": {"agree": 1, "disagree": 0}, "mean_difference": 1.0, "mean_absolute_difference_as_percent_of_the_mean_size": 1.1, "mean_absolute_difference_in_changes_between_members_as_percent_of_their_mean_size": 1.2}}}, {"quantity": "the standard deviation of the whole ESR pattern at charge +1 (with one electron trapped on metals), in mT", "methods_and_checks": ["Plane-wave PAW DFT in VASP 6.6.1, with the potentials In_d, Ga_d_GW, Zn, O and H, at 450 eV, in a periodic amorphous cell of about 72 metal atoms, made self-consistent at the one k-point (¼, ¼, ¼). Each run begins with a rough one in PBEsol, which in a charged cell gives a BRMIX warning, as it starts from neutral atoms. Every run is a single point at a structure that r²SCAN relaxed in our DFT code, in a cell that a learned potential had quenched. A defect's structure is a minimum from a search about one site. It needn't be the lowest there, nor its charge the stable one. The cell has one defect for about 100 O, and a uniform background cancels any charge. Its O are matched to the perfect film's by the least movement, which also names any vacant site, and a distance from the defect is from the nearest of that site and its H. r²SCAN and LAK are meta-GGAs, and HSE06 is a screened hybrid. A hyperfine coupling, as ESR or ENDOR sees it, is between the cell's one unpaired electron and a nucleus, with the atoms at rest, scalar relativity and no spin–orbit coupling. It has an isotropic (Fermi contact) part and a dipolar one, and its principal values include both. The core's polarisation is included for O, and left out for the metals. The nuclear g-factors are 5.586 for ¹H, −0.758 for ¹⁷O, 1.231 for ¹¹⁵In, 1.344 for ⁶⁹Ga and 0.350 for ⁶⁷Zn, from PySCF's table. An atom's spin is that within its own sphere, so the atoms' spins add up to less than one, and H's small sphere holds only about 37% of a neutral H atom's. The spread is the share of the atoms over which the spin lies, by the participation ratio of their spins' sizes. The pattern's standard deviation is that in field of all the ESR lines together, resolved splittings included, from the couplings of all the cell's In, Ga and H, taken as those isotopes, over all directions, at a g of 2 and in a much greater field. It isn't one line's width, and where one nucleus gives most of it, ESR may see separate lines. In, Ga and Zn count as bonded to O within 2.65, 2.35 and 2.5 Å, and to H within 2.45, 2.2 and 2.25, and H to O within 1.3. Such a form is almost never the stable one, and many sites have none. Of about 2,100, 99% lay over the mean of the two neighbouring charges in HSE06, and a neutral H atom by 1.7 to 3.2 eV. In eight small radicals in r²SCAN, each element's largest principal values were on average within 3% of those of PySCF with all electrons. In another, whose spin lies in a p orbital of O, r²SCAN's isotropic part there was 50% too large, and HSE06's 4%. At a Zn with spin in its d shell, the core's term that is left out can exceed the isotropic coupling. In six defects' cells in r²SCAN, four k-points moved the largest isotropic coupling by at most 3%, though in three the gap closed, so a larger cell, which wasn't tried, might not hold the electron so. LAK's and HSE06's values are at r²SCAN's structure, and would differ at their own. No second code has repeated a film. Against the largest principal values at ten nuclei, of interstitial Zn in ZnSe, H in CaF₂, muonium in MgO and the radicals ZnH, GaO and InO, HSE06's median miss was 5%, with eight within 30%, which passes our bars of 15% and three quarters. r²SCAN's was 5%, and LAK's 6%. But the only Ga and In among them, in GaO and InO, were 46 and 68% too small in HSE06, 30 and 44% in r²SCAN, and 10 and 12% in LAK. We found no measured coupling of a vacancy, or in a film."], "members": [{"member": "cell 6, site 101", "r²SCAN": 61.8, "LAK": 59.6, "HSE06": 59.4}, {"member": "cell 7, site 94", "note": "Its form is shallow in r²SCAN, and may ionise in a larger cell.", "r²SCAN": 64.1, "LAK": 63.2, "HSE06": 64.3}], "agreement": {"margin": 1.0, "all methods": {"on_each_member's_sign": {"agree": 2, "disagree": 0}, "on_each_pair's_order": {"agree": 1, "disagree": 0}}, "LAK against r²SCAN": {"on_each_member's_sign": {"agree": 2, "disagree": 0}, "on_each_pair's_order": {"agree": 1, "disagree": 0}, "mean_difference": -1.55, "mean_absolute_difference_as_percent_of_the_mean_size": 2.5, "mean_absolute_difference_in_changes_between_members_as_percent_of_their_mean_size": 56.5}, "HSE06 against r²SCAN": {"on_each_member's_sign": {"agree": 2, "disagree": 0}, "on_each_pair's_order": {"agree": 1, "disagree": 0}, "mean_difference": -1.1, "mean_absolute_difference_as_percent_of_the_mean_size": 2.1, "mean_absolute_difference_in_changes_between_members_as_percent_of_their_mean_size": 113.0}}}, {"quantity": "⁶⁹Ga's isotropic coupling at the metal with the most spin at charge +1 (with one electron trapped on metals), in MHz", "methods_and_checks": ["Plane-wave PAW DFT in VASP 6.6.1, with the potentials In_d, Ga_d_GW, Zn, O and H, at 450 eV, in a periodic amorphous cell of about 72 metal atoms, made self-consistent at the one k-point (¼, ¼, ¼). Each run begins with a rough one in PBEsol, which in a charged cell gives a BRMIX warning, as it starts from neutral atoms. Every run is a single point at a structure that r²SCAN relaxed in our DFT code, in a cell that a learned potential had quenched. A defect's structure is a minimum from a search about one site. It needn't be the lowest there, nor its charge the stable one. The cell has one defect for about 100 O, and a uniform background cancels any charge. Its O are matched to the perfect film's by the least movement, which also names any vacant site, and a distance from the defect is from the nearest of that site and its H. r²SCAN and LAK are meta-GGAs, and HSE06 is a screened hybrid. A hyperfine coupling, as ESR or ENDOR sees it, is between the cell's one unpaired electron and a nucleus, with the atoms at rest, scalar relativity and no spin–orbit coupling. It has an isotropic (Fermi contact) part and a dipolar one, and its principal values include both. The core's polarisation is included for O, and left out for the metals. The nuclear g-factors are 5.586 for ¹H, −0.758 for ¹⁷O, 1.231 for ¹¹⁵In, 1.344 for ⁶⁹Ga and 0.350 for ⁶⁷Zn, from PySCF's table. An atom's spin is that within its own sphere, so the atoms' spins add up to less than one, and H's small sphere holds only about 37% of a neutral H atom's. The spread is the share of the atoms over which the spin lies, by the participation ratio of their spins' sizes. The pattern's standard deviation is that in field of all the ESR lines together, resolved splittings included, from the couplings of all the cell's In, Ga and H, taken as those isotopes, over all directions, at a g of 2 and in a much greater field. It isn't one line's width, and where one nucleus gives most of it, ESR may see separate lines. In, Ga and Zn count as bonded to O within 2.65, 2.35 and 2.5 Å, and to H within 2.45, 2.2 and 2.25, and H to O within 1.3. Such a form is almost never the stable one, and many sites have none. Of about 2,100, 99% lay over the mean of the two neighbouring charges in HSE06, and a neutral H atom by 1.7 to 3.2 eV. In eight small radicals in r²SCAN, each element's largest principal values were on average within 3% of those of PySCF with all electrons. In another, whose spin lies in a p orbital of O, r²SCAN's isotropic part there was 50% too large, and HSE06's 4%. At a Zn with spin in its d shell, the core's term that is left out can exceed the isotropic coupling. In six defects' cells in r²SCAN, four k-points moved the largest isotropic coupling by at most 3%, though in three the gap closed, so a larger cell, which wasn't tried, might not hold the electron so. LAK's and HSE06's values are at r²SCAN's structure, and would differ at their own. No second code has repeated a film. Against the largest principal values at ten nuclei, of interstitial Zn in ZnSe, H in CaF₂, muonium in MgO and the radicals ZnH, GaO and InO, HSE06's median miss was 5%, with eight within 30%, which passes our bars of 15% and three quarters. r²SCAN's was 5%, and LAK's 6%. But the only Ga and In among them, in GaO and InO, were 46 and 68% too small in HSE06, 30 and 44% in r²SCAN, and 10 and 12% in LAK. We found no measured coupling of a vacancy, or in a film."], "members": [{"member": "cell 6, site 101, Ga 34 (3 O and 1 H)", "r²SCAN": 1324.0, "LAK": 1350.0, "HSE06": 1309.0}, {"member": "cell 7, site 94, Ga 37 (5 O and 1 H)", "note": "Its form is shallow in r²SCAN, and may ionise in a larger cell.", "r²SCAN": 1270.0, "LAK": 1261.0, "HSE06": 1309.0}], "agreement": {"margin": 10.0, "all methods": {"on_each_member's_sign": {"agree": 2, "disagree": 0}, "on_each_pair's_order": {"agree": 0, "disagree": 0, "too_close_to_tell": 1}}, "LAK against r²SCAN": {"on_each_member's_sign": {"agree": 2, "disagree": 0}, "on_each_pair's_order": {"agree": 1, "disagree": 0}, "mean_difference": 8.5, "mean_absolute_difference_as_percent_of_the_mean_size": 1.3, "mean_absolute_difference_in_changes_between_members_as_percent_of_their_mean_size": 64.8}, "HSE06 against r²SCAN": {"on_each_member's_sign": {"agree": 2, "disagree": 0}, "on_each_pair's_order": {"agree": 0, "disagree": 0, "too_close_to_tell": 1}, "mean_difference": 12.0, "mean_absolute_difference_as_percent_of_the_mean_size": 2.1, "mean_absolute_difference_in_changes_between_members_as_percent_of_their_mean_size": 100.0}}}, {"quantity": "¹H's isotropic coupling at an H that isn't a hydroxyl's at charge +1 (with one electron trapped on metals), in MHz", "methods_and_checks": ["Plane-wave PAW DFT in VASP 6.6.1, with the potentials In_d, Ga_d_GW, Zn, O and H, at 450 eV, in a periodic amorphous cell of about 72 metal atoms, made self-consistent at the one k-point (¼, ¼, ¼). Each run begins with a rough one in PBEsol, which in a charged cell gives a BRMIX warning, as it starts from neutral atoms. Every run is a single point at a structure that r²SCAN relaxed in our DFT code, in a cell that a learned potential had quenched. A defect's structure is a minimum from a search about one site. It needn't be the lowest there, nor its charge the stable one. The cell has one defect for about 100 O, and a uniform background cancels any charge. Its O are matched to the perfect film's by the least movement, which also names any vacant site, and a distance from the defect is from the nearest of that site and its H. r²SCAN and LAK are meta-GGAs, and HSE06 is a screened hybrid. A hyperfine coupling, as ESR or ENDOR sees it, is between the cell's one unpaired electron and a nucleus, with the atoms at rest, scalar relativity and no spin–orbit coupling. It has an isotropic (Fermi contact) part and a dipolar one, and its principal values include both. The core's polarisation is included for O, and left out for the metals. The nuclear g-factors are 5.586 for ¹H, −0.758 for ¹⁷O, 1.231 for ¹¹⁵In, 1.344 for ⁶⁹Ga and 0.350 for ⁶⁷Zn, from PySCF's table. An atom's spin is that within its own sphere, so the atoms' spins add up to less than one, and H's small sphere holds only about 37% of a neutral H atom's. The spread is the share of the atoms over which the spin lies, by the participation ratio of their spins' sizes. The pattern's standard deviation is that in field of all the ESR lines together, resolved splittings included, from the couplings of all the cell's In, Ga and H, taken as those isotopes, over all directions, at a g of 2 and in a much greater field. It isn't one line's width, and where one nucleus gives most of it, ESR may see separate lines. In, Ga and Zn count as bonded to O within 2.65, 2.35 and 2.5 Å, and to H within 2.45, 2.2 and 2.25, and H to O within 1.3. Such a form is almost never the stable one, and many sites have none. Of about 2,100, 99% lay over the mean of the two neighbouring charges in HSE06, and a neutral H atom by 1.7 to 3.2 eV. In eight small radicals in r²SCAN, each element's largest principal values were on average within 3% of those of PySCF with all electrons. In another, whose spin lies in a p orbital of O, r²SCAN's isotropic part there was 50% too large, and HSE06's 4%. At a Zn with spin in its d shell, the core's term that is left out can exceed the isotropic coupling. In six defects' cells in r²SCAN, four k-points moved the largest isotropic coupling by at most 3%, though in three the gap closed, so a larger cell, which wasn't tried, might not hold the electron so. LAK's and HSE06's values are at r²SCAN's structure, and would differ at their own. No second code has repeated a film. Against the largest principal values at ten nuclei, of interstitial Zn in ZnSe, H in CaF₂, muonium in MgO and the radicals ZnH, GaO and InO, HSE06's median miss was 5%, with eight within 30%, which passes our bars of 15% and three quarters. r²SCAN's was 5%, and LAK's 6%. But the only Ga and In among them, in GaO and InO, were 46 and 68% too small in HSE06, 30 and 44% in r²SCAN, and 10 and 12% in LAK. We found no measured coupling of a vacancy, or in a film."], "members": [{"member": "cell 6, site 101, H 179 (Ga)", "r²SCAN": 177.0, "LAK": 174.0, "HSE06": 180.0}, {"member": "cell 6, site 101, H 180 (InGa)", "r²SCAN": 280.0, "LAK": 279.0, "HSE06": 277.0}, {"member": "cell 7, site 94, H 179 (Ga)", "note": "Its form is shallow in r²SCAN, and may ionise in a larger cell.", "r²SCAN": 159.0, "LAK": 159.0, "HSE06": 166.0}, {"member": "cell 7, site 94, H 180 (Ga)", "note": "Its form is shallow in r²SCAN, and may ionise in a larger cell.", "r²SCAN": 171.0, "LAK": 176.0, "HSE06": 177.0}], "agreement": {"margin": 10.0, "all methods": {"on_each_member's_sign": {"agree": 4, "disagree": 0}, "on_each_pair's_order": {"agree": 5, "disagree": 0, "too_close_to_tell": 1}}, "LAK against r²SCAN": {"on_each_member's_sign": {"agree": 4, "disagree": 0}, "on_each_pair's_order": {"agree": 5, "disagree": 0, "too_close_to_tell": 1}, "mean_difference": 0.25, "mean_absolute_difference_as_percent_of_the_mean_size": 1.1, "mean_absolute_difference_in_changes_between_members_as_percent_of_their_mean_size": 6.8}, "HSE06 against r²SCAN": {"on_each_member's_sign": {"agree": 4, "disagree": 0}, "on_each_pair's_order": {"agree": 5, "disagree": 0, "too_close_to_tell": 1}, "mean_difference": 3.25, "mean_absolute_difference_as_percent_of_the_mean_size": 2.4, "mean_absolute_difference_in_changes_between_members_as_percent_of_their_mean_size": 8.9}}}]}